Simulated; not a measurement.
{"formula": "K2NaVBr6", "space_group": "Fm-3m", "property": "band gap", "method": {"name": "HSE06, without phonons or spin–orbit coupling", "program": "dft", "known_error": "In our tests on 44 magnetic insulators of 3d metals, HSE06 missed the measured gap, mostly an edge of absorption, by 0.7 eV on average, and was usually too wide."}, "notes": ["Whether the gap is direct is judged in the zone of the magnetic cell, which is twice as large as the crystal's primitive cell and folds its bands.", "Excitations within a partly filled d shell can absorb light far below this gap.", "The remaining notes are on the crystal's structure and ground state.", "r²SCAN+U+rVV10 can choose the wrong magnetic order, or give one to a crystal that really has none."], "caution": "The crystal's structure or ground state is in some doubt; see the notes after the results.", "values": {"band_gap_eV": 2.61, "gap_type": "direct", "least_direct_gap_eV": 2.61, "sizes_of_the_largest_moments_within_atomic_spheres_μB": {"V": 1.83}}, "structure": {"cell": {"a": 10.654}, "sites": [["K", "8c", 0.25, 0.25, 0.25], ["Na", "4a", 0, 0, 0], ["V", "4b", 0.5, 0.5, 0.5], ["Br", "24e", 0.2622, 0, 0]], "relaxed_in": "r²SCAN+U+rVV10 (U = 1 eV on V)", "starting_structure": "a calculated one from the Alexandria database"}, "ground_state": {"method": "r²SCAN+U+rVV10", "program": "dft", "energy_above_hull_meV_per_atom": 36, "band_gap_eV": 1.47, "magnetic_order": "antiferromagnetic", "kind_of_order_is_decided_in_this_method": false}, "notes_on_the_results": {"notes": ["The remaining notes are on the crystal's structure and ground state.", "The magnetic order is undecided, since the lowest states are too close to rank with confidence. The spins lie 7.5 Å or more apart and hardly couple, so they would be paramagnetic at all but the lowest temperatures.", "The gap depends on the order: in r²SCAN+U+rVV10 and on the same k-points, another state, with a net moment of 2.0 μB per formula unit, has a gap that is 0.16 eV narrower."]}, "run_times": {"this_property": ["HSE06 single point with band energies (20 atoms, 15 k-points, bands at 6 k-points, spin-polarised): 84 s on 16 vCPUs (Intel Xeon)."]}}